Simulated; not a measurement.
{"fragment": "H2", "formula": "H2", "face": "TaSi₂(10-12)", "about": "Part of a network of reactions for the thermal atomic layer deposition of TaSi2 on itself. The slab was cut from the crystal at rev-vdW-DF2's lattice (a = 4.800, c = 6.586 Å), and is 7.6 Å thick, with its lowest 52% of atoms held and Si outermost. In rev-vdW-DF2 it had the lowest surface energy of 24 endings of 6 low-index faces that aren't polar, each in its smallest cell, at chemical potentials midway between those of the film's equilibria with its two neighbouring solids. In rev-vdW-DF2's tests of this slab with Cl, CO and an adatom, a finer k-mesh than the energies' moved an energy of adsorption by up to 0.009 eV (0.6%), a wider cell (where the site was the same) by 0.01 eV (0.7%), and more held layers by 0.06 eV (3.8%), where the percentages are of those energies' mean size.", "method": "Plane-wave PAW DFT. rev-vdW-DF2 made the structures and vibrations, from starts that learned potentials proposed, and r²SCAN+rVV10, optB88-vdW and RPBE are single points on those structures. optB88-vdW is close kin to rev-vdW-DF2, so their agreement shows little, and RPBE has no dispersion, so it binds large fragments too weakly. A star marks what is adsorbed. Each fragment is alone in its cell on a clean face, where a film that grows is crowded and rough. Energies are electronic, with no zero-point energy unless they say so. The slab is Ta27Si60, with its lowest 45 atoms held, in a cell of 1.53 nm² by 25 Å, with a dipole correction. Its k-mesh is 2×2 shifted for structures and 3×3 shifted for energies, which are extrapolated from a Gaussian smearing of 0.2 eV. Each energy had a search for lower electronic states. rev-vdW-DF2's also tested for a magnet, and the other methods have spin only where it found one. Free molecules and solids were relaxed in rev-vdW-DF2 too, in cells and meshes of their own, and each method has one cutoff for them and the slab. Atoms count as bonded within 1.22 times the sum of their covalent radii plus 0.1 Å, and hollows of different stacking aren't told apart. Wavenumbers are with the slab held still, so by the reduced mass the stretch of a bond to one of its atoms is too low, by up to about half where that atom is much the lighter.", "search": "The learned potential PET-MAD relaxed 40 starts, which were made by bringing the free molecule down onto the face, so a form that lies behind a barrier isn't among them. It then tried 16 changes to the lowest. Another learned potential relaxed 48 more starts. DFT relaxed 5 of the proposed structures.", "known_errors": ["Against 9 binding energies of H, O and small molecules on Ru, Rh and Ir, derived from measurements, the mean absolute error was 0.33 eV (29% of the mean size) in rev-vdW-DF2, 0.49 (43%) in r²SCAN+rVV10, 0.33 (29%) in optB88-vdW and 0.29 (25%) in RPBE. In rev-vdW-DF2, all of them were too strong. RPBE's error is mostly that of NH₃ and two alkanes, which it binds too weakly or not at all. In rev-vdW-DF2, 7 differences between them of over 0.2 eV (0.61 on average) were 25% off, and 100% had the right sign. So rev-vdW-DF2 missed our pass mark (0.2 eV and 25%, with differences under 50% off and 85% right in sign). Trends between faces are barely tested. No measured case had a halogen, a precursor or a large ligand, or was on Mo or a compound.", "A random 75 early fragments were searched again, about three times as hard and from another seed. In rev-vdW-DF2 that found a state over 0.1 eV lower (3% of a mean formation energy) in 6 of them, by at most 0.8 eV. The larger ones among them had had about 50 to 65 starts on PET-MAD, where later ones have 112."], "adsorption_energy_eV": {"reaction": "H2(g) → H2*", "rev-vdW-DF2": -0.06, "r²SCAN+rVV10": -0.05, "optB88-vdW": -0.07, "RPBE": 0.01, "range": "0.08 eV, of values near zero (0.02 eV without RPBE)", "signs": "too near zero to tell"}, "desorption": {"about": "Whole, by detailed balance with an ideal gas, assuming that every collision sticks with no barrier, on 15 sites a nm². It may react sooner. The adsorbate's atoms vibrate harmonically on a rigid slab, with imaginary modes and those under 50 cm⁻¹ raised to that, which understates the entropy of what is loosely bound.", "°C": [200, 300, 400], "rev-vdW-DF2_zero_point_change_on_adsorbing_eV": 0.03, "free_energy_of_adsorption_at_10_Pa_eV": {"rev-vdW-DF2": [0.61, 0.74, 0.86], "optB88-vdW": [0.6, 0.72, 0.85]}, "log10_rate_constant_per_s": {"rev-vdW-DF2": [11.2, 11.2, 11.1], "optB88-vdW": [11.1, 11.1, 11.0], "range": [0.1, 0.1, 0.1]}, "unbound_at_this_structure_or_too_weakly_bound_for_a_rate_in": ["r²SCAN+rVV10", "RPBE"]}, "in_rev-vdW-DF2": {"bonded": "no bond to the slab", "bonds_to_the_slab_Å": "none, and the nearest contact is 3.48 Å", "own_bonds_Å": {"H1–H2": 0.75}, "bader_charge_e": -0.01, "bader_charges_e": {"H1": -0.01, "H2": -0.01}, "work_function_eV": {"clean": 4.94, "with_it": 4.94}, "largest_move_of_a_slab_atom_Å": 0.01, "wavenumbers_cm-1": "69i 78 93 103 140 4264", "structure_Å": "H1 0.00 0.00 2.47; H2 -0.39 0.45 2.93"}, "run_times": ["a search for a fragment's poses with the learned potential PET-MAD (89 atoms): 155 s on 16 vCPUs (AMD EPYC).", "relaxations with a learned potential, and not DFT (89 atoms): 2 s on one shared H100.", "rev-vdW-DF2 relaxation of a slab, 6 runs (87 to 89 atoms): 36 to 474 s each on 16 vCPUs (AMD EPYC).", "rev-vdW-DF2 single point on a slab, with a search for lower electronic states, 3 runs (87 to 89 atoms): 24 to 328 s each on 16 vCPUs (AMD EPYC).", "r²SCAN+rVV10 single point on a slab, with a search for lower electronic states, 2 runs (87 to 89 atoms): 135 to 260 s each on 16 vCPUs (AMD EPYC).", "optB88-vdW single point on a slab, with a search for lower electronic states, 2 runs (87 to 89 atoms): 43 to 85 s each on 16 vCPUs (AMD EPYC).", "RPBE single point on a slab, with a search for lower electronic states, 2 runs (87 to 89 atoms): 48 to 76 s each on 16 vCPUs (AMD EPYC).", "rev-vdW-DF2 force constants of an adsorbate by finite differences in the DFT code (89 atoms): 274 s on 16 vCPUs (AMD EPYC)."]}